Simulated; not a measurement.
{"formula": "GdCuPb", "space_group": "P6_3mc", "property": "orbital make-up of the electronic states", "method": {"name": "r²SCAN, with Löwdin's projections of the states", "program": "our DFT code", "known_error": "In our tests on 61 crystals, our DFT code and VASP agreed within 0.05 eV on a centre and 1 point on a share nine times in ten, but another choice of orbitals often changes a share by 10 to 60% of itself, and typically moves a centre by 0.1 eV, or by 0.3 for an early metal's d and 0.7 for a metal's p."}, "notes": ["Our DFT code projects the states on free atoms' orbitals, made orthogonal by Löwdin's method, and our own script averages over energy, so counts and shares are approximate.", "A shell's centre is the mean energy of the middle 80% of its filled states, over all its element's atoms, and its marks are the means around their 10% and 90% points. Its count includes its share of the bonds, so a formally empty shell has one too.", "r²SCAN puts Gd's filled 4f states about 3 eV too high, and its empty ones too low.", "Energies are from the Fermi level, and states are counted down to −12 eV, or −17 for Gd 5d, Pb 6s and Pb 6p. A shell may have gaps between its marks, so its centre is a mean and needn't be a level. Weight in a distant band can pull a mark far out, and the centre too.", "Densities of states are of both spins, and are converged to about 5%, except beside narrow peaks and in dips. Those at the Fermi level are averaged over about 0.1 eV, so beside a steep edge they take in its tail.", "The rest of the states lies in shells that aren't named, such as most elements' outer s, or in no orbital, as between the atoms. Most metals' empty p shells aren't projected on, so their neighbours' counts and shares take in part of that weight.", "The d shell of Gd is wide enough to take in part of the neighbours' states, so its weight in the filled states and at the Fermi level can be too high.", "These states are calculated without spin–orbit coupling, which would split Gd 4f and Pb 6p.", "The remaining notes are on the crystal's structure and ground state.", "r²SCAN can choose the wrong magnetic order in a metal."], "caution": "The crystal's structure or ground state is in some doubt; see the notes after the results.", "values": {"filled_shells": {"Gd 5d": {"electrons_per_atom": 2.2, "centre_eV": -2.45, "lower_mark_eV": -7.2, "upper_mark_eV": -0.8}, "Gd 4f": {"electrons_per_atom": 7.0, "centre_eV": -5.83, "lower_mark_eV": -5.9, "upper_mark_eV": -5.8}, "Cu 3d": {"electrons_per_atom": 9.7, "centre_eV": -3.25, "lower_mark_eV": -3.7, "upper_mark_eV": -2.6}, "Pb 6s": {"electrons_per_atom": 1.5, "centre_eV": -9.31, "lower_mark_eV": -9.9, "upper_mark_eV": -6.2}, "Pb 6p": {"electrons_per_atom": 3.2, "centre_eV": -2.51, "lower_mark_eV": -4.6, "upper_mark_eV": -1.0}}, "states_at_the_fermi_level_per_eV_per_atom": 0.11, "mean_states_per_eV_per_atom_in_ranges_from_the_fermi_level": {"−1.5 to 0 eV": 0.54, "−0.3 to 0 eV": 0.079, "0 to 0.3 eV": 0.2, "0 to 1.5 eV": 1.86}, "shares_at_the_fermi_level_percent": {"Gd 5d": 59, "Pb 6p": 22, "Cu 3d": 8, "Gd 4f": 4, "Pb 6s": 1, "the rest": 6}, "states_at_the_fermi_level_per_eV_per_atom_of_its_element": {"Gd 5d": 0.2, "Gd 4f": 0.012, "Cu 3d": 0.028, "Pb 6s": 0.003, "Pb 6p": 0.075}}, "structure": {"cell": {"a": 4.608, "c": 7.45}, "sites": [["Gd", "2a", 0, 0, 0], ["Cu", "2b", "1/3", "2/3", 0.1755], ["Pb", "2b", "1/3", "2/3", 0.7694]], "relaxed_in": "r²SCAN", "starting_structure": "a calculated one from the Open Quantum Materials Database"}, "ground_state": {"method": "r²SCAN", "program": "our DFT code", "energy_above_hull_meV_per_atom": 19, "magnetic_order": "antiferromagnetic"}, "notes_on_the_results": {"notes": ["Within 1.5 eV of the Fermi level the density of states, per eV and atom and averaged over about 0.1 eV, is highest (8.16) at +1.30 eV. It stays above half of that from +1.18 to +1.43 eV. Within 1.5 eV of the Fermi level it is lowest (0.076) at −0.20 eV.", "The remaining notes are on the crystal's structure and ground state.", "The crystal lies 19 meV per atom above another structure of this formula, one built by analogy with a form of GdAuPb, in space group F-43m.", "A non-collinear magnetic order, of which none was calculated, is likely to be lower."]}, "run_times": {"this_property": ["Our DFT code, r²SCAN single point with density of states (12 atoms, 200 k-points, 1,134-point k-mesh for the density of states, spin-polarised): 1.8 min on 16 vCPUs (AMD EPYC)."]}}